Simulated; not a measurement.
{"formula": "Cr3B7O13Br", "space_group": "F-43c", "property": "orbital make-up of the electronic states", "method": {"name": "r²SCAN+U (U = 1 eV on Cr), with Löwdin's projections of the states", "program": "our DFT code", "known_error": "In our tests on eleven compounds of Cr to Ni, VASP's U, which acts on other orbitals than our DFT code's, gave the d states 1 to 9 points more of the valence edge, in one made the lowest empty state another band's, and moved the d states' centre up by up to 0.4 eV and the anion's p down by up to 0.6 in the five where those were compared, while another choice of orbitals often changes a share by 10 to 60% of itself."}, "notes": ["Our DFT code projects the states on free atoms' orbitals, made orthogonal by Löwdin's method, and our own script averages over energy, so counts and shares are approximate.", "A shell's centre is the mean energy of the middle 80% of its filled states, over all its element's atoms, and its marks are the means around their 10% and 90% points. Its count includes its share of the bonds, so a formally empty shell has one too.", "Energies are from the valence-band top, and states are counted down to −12 eV. A shell may have gaps between its marks, so its centre is a mean and needn't be a level. Weight in a distant band can pull a mark far out, and the centre too.", "The U lowers the filled states of the shell that it acts on and raises the empty ones, so these figures depend on its size.", "The shares of the highest filled and the lowest empty state are means over any states that are degenerate with them. Those within 0.3 eV can differ, since a flatter band nearby can outweigh that state.", "The rest of the states lies in shells that aren't named, such as most elements' outer s, or in no orbital, as between the atoms. Most metals' empty p shells aren't projected on, so their neighbours' counts and shares take in part of that weight.", "These states are calculated without spin–orbit coupling, which would split Br 4p.", "The remaining notes are on the crystal's structure and ground state.", "In our tests on oxides, the gap in r²SCAN with a U missed measured ones by 0.5 eV on average, and was about as often too wide as too narrow.", "r²SCAN+U can choose the wrong magnetic order, or give one to a crystal that really has none."], "caution": "Some of these results are doubtful; see the notes after them.", "values": {"filled_shells": {"Cr 3d": {"electrons_per_atom": 4.4, "centre_eV": -1.59, "lower_mark_eV": -5.2, "upper_mark_eV": -0.2}, "B 2p": {"electrons_per_atom": 1.1, "centre_eV": -8.22, "lower_mark_eV": -10.3, "upper_mark_eV": -5.1}, "O 2p": {"electrons_per_atom": 4.9, "centre_eV": -6.08, "lower_mark_eV": -10.1, "upper_mark_eV": -3.3}, "Br 4p": {"electrons_per_atom": 5.6, "centre_eV": -2.98, "lower_mark_eV": -4.2, "upper_mark_eV": -1.3}}, "shares_within_0.3_eV_of_the_valence_band_top_percent": {"Cr 3d": 72, "Br 4p": 18, "O 2p": 4, "the rest": 6}, "shares_within_0.3_eV_of_the_conduction_band_bottom_percent": {"Cr 3d": 77, "O 2p": 13, "B 2p": 2, "the rest": 8}, "shares_of_the_highest_filled_state_percent": {"Cr 3d": 70, "Br 4p": 19, "O 2p": 4, "the rest": 7}, "shares_of_the_lowest_empty_state_percent": {"Cr 3d": 77, "O 2p": 12, "B 2p": 2, "the rest": 9}}, "structure": {"cell": {"a": 12.141}, "sites": [["Cr", "24c", 0, 0.25, 0.25], ["B", "24d", 0.25, 0, 0], ["B", "32e", 0.0799, 0.0799, 0.0799], ["O", "8a", 0, 0, 0], ["O", "96h", 0.0191, 0.0963, 0.1797], ["Br", "8b", 0.25, 0.25, 0.25]], "relaxed_in": "r²SCAN+U (U = 1 eV on Cr)", "starting_structure": "a measured one from the Crystallography Open Database"}, "ground_state": {"method": "r²SCAN+U", "program": "our DFT code", "energy_above_hull_meV_per_atom": 0, "magnetic_order": "antiferromagnetic"}, "notes_on_the_results": {"notes": ["What a shell has below the lowest energy that is counted, as in the 2s bands of N, O and F, is left out, so its count can be short. That limit may run through a band here, so the marks and centres of B 2p and O 2p may depend on it.", "The remaining notes are on the crystal's structure and ground state.", "The lowest calculated mixture of competing phases rests on the fitted energy of Cr, with which that metal's compounds are usually off by 0.1 eV for each of its atoms, and seldom by over 0.3. Alloys and other metal-rich compounds of Cr are left out in r²SCAN+U, and one of them might lower the mixture.", "The electrons with a U may settle in several states, and this is the lowest that a search found in this cell."]}, "run_times": {"this_property": ["Our DFT code, r²SCAN+U single point with density of states (48 atoms, 4×4×4 k-mesh, 8×8×8 k-mesh for the density of states, spin-polarised): 5.2 min on 16 vCPUs (AMD EPYC)."]}}